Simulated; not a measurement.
{"formula": "UHIBr", "space_group": "R3m", "property": "refractive index and optical absorption", "method": {"name": "r²SCAN+rVV10 by independent particles, moved to HSE06's gap, without excitons, local fields, phonons or spin–orbit coupling", "program": "dft", "known_error": "We have no test on magnets, and in our tests on 54 other crystals with direct gaps over 1.2 eV, it missed the refractive index measured below the gap by 3% on average."}, "notes": ["Spin–orbit coupling, which is left out, splits a partly filled f shell, and may change the gap and this spectrum markedly.", "The onsets share the error of HSE06's gap. We have no test on such magnets, and in our tests on four magnetic dioxides of actinides HSE06 missed the measured gap by 0.3 eV on average.", "The remaining notes are on the crystal's structure and ground state.", "A partly filled 5f shell has several states in r²SCAN, and a calculation can end in one that is up to 0.1 eV per atom above the lowest, with another gap and another ranking of the magnetic orders.", "The ground state's moments on uranium are the spins alone, without the orbital moments that spin–orbit coupling brings. The real moments on uranium, and their order, may be quite different, or they may vanish.", "r²SCAN puts the filled 5f levels of uranium too high and the empty ones too low, so the real gap may be much wider than r²SCAN's, as it was by 1.5 to 2 eV in our tests of three dioxides.", "With spin–orbit coupling a gap in r²SCAN+rVV10 is usually too narrow, so it needn't be nearer the real one than the gap without.", "r²SCAN+rVV10 can choose the wrong magnetic order, or give one to a crystal that really has none."], "caution": "Some of these results are doubtful; see the notes after them.", "structure": {"cell": {"a": 4.034, "c": 22.236}, "sites": [["U", "3a", 0, 0, 0], ["H", "3a", 0, 0, 0.3317], ["I", "3a", 0, 0, 0.5678], ["Br", "3a", 0, 0, 0.7537]], "relaxed_in": "r²SCAN+rVV10", "starting_structure": "a calculated one from the Alexandria database"}, "values": {"refractive_index_at_long_wavelengths": 2.26, "electronic_permittivity": 5.11, "refractive_index_at_589_nm": 2.49, "refractive_index_at_589_nm_by_polarisation": {"across c": 2.6, "along c": 2.26}, "birefringence_at_long_wavelengths": 0.158, "birefringence_at_589_nm": 0.418, "abbe_number": null, "onset_of_direct_absorption_at_1_per_μm_eV": 2.2, "onset_above_band_gap_eV": 0.03, "onset_of_direct_absorption_at_10_per_μm_eV": 2.45, "direct_absorption_at_589_nm_per_μm": 0, "efficiency_of_an_ideal_solar_cell_0.5_μm_thick_by_direct_absorption_percent": 18.2}, "ground_state": {"method": "r²SCAN+rVV10", "program": "dft", "energy_above_hull_meV_per_atom": 1, "magnetic_order": "antiferromagnetic"}, "notes_on_the_results": {"notes": ["Every transition is moved up by 1.19 eV, which makes the least direct gap 2.18 eV, as in HSE06. That is also its band gap, to within 0.02 eV.", "The transition across r²SCAN+rVV10's least direct gap is weak: its Kane energy 2|p|²/m is 0.07 eV, as a mean over polarisations (0.10 across c and 0.00 along c). The first transition at that point whose mean Kane energy is 1 eV or more lies 2.52 eV higher.", "Some polarisation reaches 1 per μm at 2.18 eV, and at 2.43 eV all of them do, a spread of 0.24 eV. By axis, it is first reached at 2.19 eV across c and 2.43 eV along c.", "Up to 9 eV, the mean ε₂, smoothed by 0.1 eV, has peaks of 1.6 at 2.5 eV, 2.8 at 3.4 eV, 6.7 at 6.8 eV and 8.7 at 8.5 eV.", "The mean index rises by 0.0914 from 656 to 486 nm, for an Abbe number of 16.4, which doesn't count, since the crystal absorbs at or near those wavelengths.", "Sunlight (AM1.5G) offers 11.2 mA/cm² above the band gap of 2.17 eV, of which a film 500 nm thick on a mirror, with no reflection at its front, absorbs 10.6. With only the radiative loss of a perfect absorber with that gap, a film's efficiency would be 18.2%. That is as uncertain as the absorption near the edge.", "The shift exceeds the gap that it corrects, so the strength of the absorption near the edge is uncertain. Where that absorption is strong, the index is uncertain too, even at long wavelengths. In a magnet one shift for all transitions is crude, and those within an ion's own shell, which colour many such crystals, are missing. Its magnetic order, with its orbitals, has less symmetry than the given structure, and so adds to any difference between polarisations. Domains, or warmth, would average that part out. Local fields would lower the index and the absorption most for light polarised perpendicular to its layers. In our tests on four layered semiconductors, that index less the one within the layers was 0.2 to 0.6 too high, so a large birefringence may be half the real one, and a small one many times too small or of the wrong sign. With uranium, spin–orbit coupling could lower the edge by anything from almost nothing to about 1.2 eV, and no value from this spectrum is corrected for that. If p, d or f levels of uranium and I form a band edge, spin–orbit coupling mixes them, which can brighten a weak or forbidden transition, though not one that parity forbids, and can shrink the spread between polarisations. r²SCAN+rVV10 misplaces the f levels of uranium, so the transitions from or to them are unreliable.", "The order of its spins splits polarisations that the given structure makes alike, so the spread of the onsets is unsure, and the birefringence may owe something to that order."]}, "run_times": {"this_property": ["HSE06 single point with band energies, 2 runs (16 atoms, 20 k-points, bands at 6 k-points, spin-polarised): 52 to 56 min each on 16 vCPUs (Intel Xeon).", "PBEsol+U single point, 2 runs (16 atoms, 6 k-points, spin-polarised): 45 s to 5.2 min each on 4 vCPUs (Intel Xeon).", "PBEsol+U search for the lowest filling of the orbitals (16 atoms, 6 k-points, spin-polarised, light settings): 3.6 min on 4 vCPUs (Intel Xeon).", "r²SCAN+rVV10 single point with independent-particle optics, 2 runs (16 atoms, 128 k-points, spin-polarised): 23 min (1 k-point for the optics, 73 empty bands) and 23 min (124 empty bands, k·p interpolation between the k-points) on 16 vCPUs.", "Together these used 42 vCPU-hours."]}}